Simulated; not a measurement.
{"formula": "La2FeIn8", "space_group": "P4/mmm", "property": "electric field gradients and quadrupole couplings", "method": {"name": "r²SCAN", "program": "dft", "known_error": "In our tests on 74 crystals, none a known magnet or with a U, 83 quadrupole couplings lay typically 10% from the measured ones, but small ones can be far off, and in four salts with nearly degenerate d orbitals Fe's Mössbauer splittings were mostly 1.6 to 3 times too large."}, "notes": ["The gradients are for atoms at rest. Vzz is the tensor's principal value of largest size. A coupling is the size of eQVzz/h, for the isotope's tabulated quadrupole moment Q (Stone, IAEA, INDC(NDS)-0833, 2021). A site's number counts its element's sites in the structure's order.", "Spin–orbit coupling is left out, which can move the gradients at and beside In. In our tests it moved some heavy elements' by next to nothing, and Bi's in Bi₂Se₃ by over half.", "The gradients are those of the magnetic state, whose order, uneven filling of the orbitals or slight distortion can give a site a gradient or an asymmetry that the structure's symmetry forbids. Where it makes a site's atoms differ, the largest is given. An NQR line leaves out the hyperfine field of that order, which would split it.", "The remaining notes are on the crystal's structure and ground state.", "r²SCAN puts the magnetic metals Cr, Fe and Co too low in energy beside many of their compounds, so one that has been made can seem unstable, most of all where that element is among its competing phases.", "r²SCAN can give a metal moments that are too large, or that the real one lacks, and can choose the wrong order."], "caution": "Some of these results are doubtful; see the notes after them.", "values": {"sites": {"La": {"Vzz_1e21_V_per_m2": 0.33, "asymmetry": 0.0, "isotope": "139La", "quadrupole_coupling_size_MHz": 1.65, "highest_NQR_line_MHz": 0.354}, "Fe": {"Vzz_1e21_V_per_m2": -0.6, "asymmetry": 0.0}, "In1": {"Vzz_1e21_V_per_m2": 11.7, "asymmetry": 0.0, "Vzz_axis": "at right angles to c", "isotope": "115In", "quadrupole_coupling_size_MHz": 218, "highest_NQR_line_MHz": 36.3}, "In2": {"Vzz_1e21_V_per_m2": 10.7, "asymmetry": 0.0, "Vzz_axis": "along c", "isotope": "115In", "quadrupole_coupling_size_MHz": 200, "highest_NQR_line_MHz": 33.4}, "In3": {"Vzz_1e21_V_per_m2": 18.4, "asymmetry": 0.25, "Vzz_axis": "at right angles to c", "isotope": "115In", "quadrupole_coupling_size_MHz": 343, "highest_NQR_line_MHz": 56.8}}}, "structure": {"cell": {"a": 4.737, "c": 12.446}, "sites": [["La", "2g", 0, 0, 0.3065], ["Fe", "1a", 0, 0, 0], ["In", "2e", 0, 0.5, 0.5], ["In", "2h", 0.5, 0.5, 0.3072], ["In", "4i", 0, 0.5, 0.1178]], "relaxed_in": "r²SCAN", "starting_structure": "a guess, made by putting other elements into a known structure and scaling its cell"}, "ground_state": {"method": "r²SCAN", "program": "dft", "energy_above_hull_meV_per_atom": 30, "magnetic_order": "antiferromagnetic"}, "notes_on_the_results": {"notes": ["By Löwdin's projections, In1's p orbital along the axis of Vzz holds 0.53 electrons, and the two across it 0.68 each on average; In2's p orbital along the axis of Vzz holds 0.55 electrons, and the two across it 0.68 each on average; In3's p orbital along the axis of Vzz holds 0.53 electrons, and the two across it 0.76 each on average. These counts move charge from anions to cations, so they compare only between sites with like neighbours, and to about 0.03 electron. In our tests such counts followed large changes of a gradient, but not always those of about 10%.", "At La and Fe, a coarser mesh of k-points may change the gradient by up to a quarter, or by 0.04 × 10²¹ V/m² where it is small."]}, "run_times": {"this_property": ["r²SCAN single point with electric field gradients, 2 runs (22 atoms, spin-polarised): 26 s (243 k-points) and 49 s (392 k-points) on 16 vCPUs (AMD EPYC).", "r²SCAN single point (22 atoms, 243 k-points, spin-polarised): 50 s on 16 vCPUs (AMD EPYC).", "Together these used 33 vCPU-minutes."]}}